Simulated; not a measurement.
{"formula": "Be", "space_group": "P6_3/mmc", "property": "the elastic constants, and the bulk, shear and Young's moduli", "method": {"name": "small strains, starting from the crystal as relaxed in SCAN", "program": "VASP 6.6.1", "run_in": "SCAN", "as_run": ["VASP strained the relaxed crystal, in SCAN."], "in_general": "The cell is strained slightly along each independent direction, its atoms are relaxed, and the elastic constants are read from the stresses, in the ground state's own method and magnetic order. The moduli are Hill's means for a dense polycrystal at 0 K. They say how a perfect crystal gives at first, and nothing of when it yields or breaks. Our DFT code, VASP or ABINIT gives the forces and stresses, and our own scripts fit the constants to them. Outside our DFT code they also relax the atoms, and they correct VASP's stress for its cutoff."}, "notes": ["VASP strained the relaxed crystal, in SCAN."], "values": {"bulk_modulus_in_GPa": 125, "shear_modulus_in_GPa": 165, "Young's_modulus_in_GPa": 344}, "structure": {"cell": {"a": 2.269, "c": 3.554}, "sites": [["Be", "2c", "1/3", "2/3", 0.25]], "relaxed_in": "SCAN", "starting_structure": "a measured one from the Crystallography Open Database"}, "notes_on_the_results": {"notes": ["Elastic constants in GPa (atoms relaxed under strains of about 2%, x along a and y in the plane of a and b): C₁₁ = 322, C₁₂ = 26.1, C₁₃ = 11.9, C₃₃ = 384, C₄₄ = 177.", "A polycrystal, by Hill's mean: bulk modulus 125 GPa, shear modulus 165 GPa, Young's modulus 344 GPa, Poisson's ratio 0.04."]}, "run_times": {"this_calculation": ["The learned potential PET-OMat, finite-difference Hessian to precondition DFT's relaxation, 4 runs (2 atoms): 1 to 6 s each on 4 vCPUs (Intel Xeon), summing to 14 s.", "VASP, SCAN relaxation in a fixed cell for the elastic constants, 4 runs (2 atoms, 29,808 k-points): from 35 s (1 step) to 8.4 min (3 steps) on 16 vCPUs, summing to 15 min.", "Together these used 4.1 vCPU-hours."]}}